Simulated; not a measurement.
{"formula": "Ba2VSe4", "space_group": "P2_1/m", "property": "electronic permittivity and Born charges", "method": {"name": "HSE06 perturbation theory, with the ions held, on the structure from r²SCAN+rVV10, in its magnetic order and averaged over that order's domains", "program": "dft", "known_error": "In our tests of HSE06 on 15 magnetic insulators, beside four in which it gave no value or didn't finish, the electronic permittivity was typically 6% from the measured one, and no crystal's mean error was much over 10%, except in two compounds of Eu, whose values were 20 and 51% too high."}, "notes": ["The indices and the reflectance, at normal incidence, hold well below the gap and above the vibrations, and the polarisability is by Clausius and Mossotti's relation. A single permittivity is a mean over directions, and the single index and the reflectance follow from the mean electronic permittivity. The principal indices are listed lowest first, and the birefringence is their spread.", "Tensors have x along a and y in the plane of a and b, and a Born tensor is that of the atom at its site's listed position, with a row for each direction of the field. An element's sites are numbered in the structure's order.", "The structure's stability wasn't tested in HSE06.", "The remaining notes are on the crystal's structure and ground state.", "r²SCAN+rVV10 can choose the wrong magnetic order, or give one to a crystal that really has none."], "caution": "Some of these results are doubtful; see the notes after them.", "structure": {"cell": {"a": 6.949, "b": 6.888, "c": 9.328, "beta": 109.42}, "sites": [["Ba", "2e", 0.1964, 0.25, 0.4156], ["Ba", "2e", 0.2907, 0.25, 0.9617], ["V", "2e", 0.7013, 0.25, 0.7863], ["Se", "2e", 0.862, 0.25, 0.0511], ["Se", "2e", 0.9182, 0.25, 0.6407], ["Se", "4f", 0.477, 0.5083, 0.7203]], "relaxed_in": "r²SCAN+rVV10", "starting_structure": "a calculated one from the Alexandria database"}, "values": {"electronic_permittivity": 6.05, "refractive_index": 2.46, "principal_refractive_indices": [2.332, 2.425, 2.613], "birefringence": 0.282, "reflectance_below_the_gap": 0.178, "electronic_polarisability_Å3_per_formula_unit": 31.5, "electronic_permittivity_tensor": [[5.59, 0, -0.21], [0, 6.83, 0], [-0.21, 0, 5.73]], "born_charges_e": [{"site": "Ba1", "mean": 2.95, "tensor": [[2.57, 0, 0.11], [0, 2.66, 0], [-0.17, 0, 3.61]]}, {"site": "Ba2", "mean": 2.36, "tensor": [[2.78, 0, -0.25], [0, 2.4, 0], [-0.03, 0, 1.89]]}, {"site": "V", "mean": 2.71, "tensor": [[1.95, 0, -0.54], [0, 3.72, 0], [-0.5, 0, 2.48]]}, {"site": "Se1", "mean": -2.04, "tensor": [[-1.55, 0, -0.16], [0, -1.69, 0], [-0.49, 0, -2.89]]}, {"site": "Se2", "mean": -2.15, "tensor": [[-2.79, 0, 0.96], [0, -1.59, 0], [1.21, 0, -2.07]]}, {"site": "Se3", "mean": -1.91, "tensor": [[-1.47, 0.26, -0.06], [0.68, -2.75, 0.24], [-0.01, 0.08, -1.51]]}]}, "ground_state": {"method": "r²SCAN+rVV10", "program": "dft", "energy_above_hull_meV_per_atom": 3, "magnetic_order": "ferromagnetic", "kind_of_order_is_decided_in_this_method": false}, "notes_on_the_results": {"notes": ["Where the gap without exact exchange is narrow or closed, as it is here, HSE06's electronic permittivity can be far off.", "The remaining notes are on the crystal's structure and ground state.", "The magnetic order is undecided, since an order that lay near or below parallel spins in rougher runs has no final run on this structure.", "A distortion to a lower symmetry shifts atoms by up to 0.01 Å, which is averaged out in the structure that is given.", "Calculated moments can open a gap as narrow as this crystal's in one that is really a metal, as r²SCAN's do in TaSe₂, though a real gap may also be wider."]}, "run_times": {"this_property": ["HSE06 single point (14 atoms, 24 k-points, spin-polarised): 2.9 min on 16 vCPUs (Intel Xeon).", "HSE06 DFPT permittivity and Born charges with their ground state (14 atoms, 24 k-points, further k-points of its own for the field's response, spin-polarised): 31 min on 32 vCPUs (Intel Xeon).", "Together these used 17 vCPU-hours."]}}